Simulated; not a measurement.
{"formula": "BaSc2Te4", "space_group": "Pnma", "property": "point defect", "of": {"defect": "Te vacancy", "site": ["Te", "4c", 0.3781, 0.25, 0.5264]}, "method": {"name": "HSE06 supercell at one k-point, with the atoms held where r²SCAN+rVV10 left them after a search in PBEsol, and corrected for its size", "program": "VASP 6.6.1, with our DFT code for the band gap and the permittivities, and pydefect 0.10.1 for the correction", "known_error": "Seven anion vacancies' levels were 0.5 eV from measured ones on average."}, "notes": ["A shallow level's depth isn't the hybrid's own, since the model takes its mass and permittivity from the study in r²SCAN.", "The remaining notes are on the crystal's structure and ground state.", "Without spin–orbit coupling, a narrow gap in r²SCAN+rVV10 of a compound of Sb, Te, Hg or Tl can be too wide as well as too narrow.", "With spin–orbit coupling a gap in r²SCAN+rVV10 is usually too narrow, so it needn't be nearer the real one than the gap without."], "caution": "Some of these results are doubtful; see the notes after them.", "values": {"host_band_gap_eV": 1.04, "stable_charges": [2, 1, 0], "further_charges_may_be_stable": true, "transition_levels": [{"charges": "+2/+1", "above_valence_band_eV": 0.95, "below_conduction_band_eV": 0.09, "kind": "shallow donor"}, {"charges": "+1/0", "above_valence_band_eV": 1.02, "below_conduction_band_eV": 0.02, "kind": "shallow donor"}]}, "structure": {"cell": {"a": 13.349, "b": 4.284, "c": 15.595}, "sites": [["Ba", "4c", 0.2374, 0.25, 0.1718], ["Sc", "4c", 0.0561, 0.25, 0.3904], ["Sc", "4c", 0.0804, 0.25, 0.9035], ["Te", "4c", 0.0882, 0.25, 0.5738], ["Te", "4c", 0.297, 0.25, 0.8502], ["Te", "4c", 0.3781, 0.25, 0.5264], ["Te", "4c", 0.4716, 0.25, 0.2845]], "relaxed_in": "r²SCAN+rVV10", "starting_structure": "a calculated one from the Materials Project"}, "ground_state": {"method": "r²SCAN+rVV10", "program": "our DFT code", "energy_above_hull_meV_per_atom": 0, "magnetic_order": "none"}, "notes_on_the_results": {"notes": ["Charges from +2 to 0 were calculated, in a supercell of 84 atoms whose images lie 12.9 Å apart. There, at one mean-value k-point, away from Γ, VASP relaxed seven defect structures with PBEsol, and then, with r²SCAN+rVV10, the best at each charge that the defect held. A relaxation stops, often at its first step in the second functional, once it is predicted to gain under 4 meV more in the first or 8 meV in the second, and that gain is counted. One that runs out of steps may have up to 50 meV left. The size correction (after Kumagai and Oba) uses a static permittivity of 16 to 20 by axis. Of three sites it is on the one that is lowest at a charge of +2, by 0.11 and 0.24 eV in PBEsol. Its other charges were started only there, and on another site its levels may differ. Of the four sites that Te has, only three were calculated.", "VASP then ran HSE06 on two of the defect's structures and on the perfect cell, with the atoms held. Those are the states that were stable in r²SCAN or might become so, and the hybrid hasn't tested any other charge. The valence-band top is the perfect cell's highest level, moved by r²SCAN's step from its k-point to the true top, and the gap of 1.0 eV is HSE06's by our DFT code. These values leave out spin–orbit coupling, which narrows the ground state's gap by 0.22 eV.", "As the Fermi level rises through the gap, the defect's charge goes from +2 to +1, then 0. (+2/+1) is shallow: no deeper state of its electron was found, and a hydrogen-like model with a calculated band mass of 0.5 free-electron masses binds it by roughly 0.085 eV. (+1/0) is shallow: no deeper state of its electron was found, and a hydrogen-like model with a calculated band mass of 0.5 free-electron masses binds it by roughly 0.021 eV. No negative state was found to be stable in the gap.", "Counting from the valence-band top, the study from r²SCAN+rVV10's energies, in the same gap, has (+2/+1) shallow, about 0.085 eV from the conduction-band bottom by a hydrogen-like model; (+1/0) shallow, about 0.021 eV from the conduction-band bottom by a hydrogen-like model.", "At a charge of +2, its 3 nearest Sc (at first 2.92 Å away) move about 0.3 Å outwards, and its 2 nearest Ba (at first 3.48 Å away) move about 0.1 Å outwards.", "In HSE06 some of the charge is in a band at a charge of +1, so that state is left out.", "No run was made at a negative charge, since the search stops where PBEsol shows no level of the defect's own for more electrons, so such a state isn't ruled out.", "These further numbers aren't settled. A state at a charge of +1 isn't counted, since some of the charge is in a band. If it is counted, then by HSE06's own states, at +2 and +1, (+2/+1) lies 0.04 eV inside the conduction band. The energy of so spread an electron depends on the cell. At its one k-point, the perfect crystal's lowest empty level lies 0.31 eV above the conduction-band bottom, and the electron gains up to 0.05 eV by exchange with itself.", "The remaining notes are on the crystal's structure and ground state.", "The ground state's band edges weren't searched for again with spin–orbit coupling, so its gap with that may be too wide."]}, "run_times": {"this_property": ["Our DFT code, r²SCAN single point, 2 runs (28 atoms): 23 s (12 k-points) and 91 s (60 k-points) on 4 vCPUs (Intel Xeon).", "Our DFT code, r²SCAN single point with band energies (28 atoms, 24 k-points, bands at 63 k-points): 4 s on one H100 GPU.", "Our DFT code, r²SCAN single point with band energies (28 atoms, 24 k-points, bands at 4 k-points): 67 s on 4 vCPUs (Intel Xeon Platinum 8375C).", "Our DFT code, HSE06 single point with band energies (28 atoms, 10 k-points, bands at 1 k-point): 4.8 min on 32 vCPUs (AMD EPYC).", "Our DFT code, r²SCAN single point with band energies (28 atoms, 24 k-points, bands at 4 k-points): 16 s on 16 vCPUs (AMD EPYC).", "Our DFT code, r²SCAN DFPT Γ-point phonons, permittivity and Born charges with their ground state (28 atoms, 60 k-points, further k-points of its own for the field's response): 9.6 min on 16 vCPUs (AMD EPYC).", "pydefect, finite-size charge corrections, 8 runs: 2 to 4 s each on 4 vCPUs, summing to 20 s.", "Its runs, timed or not, include those on the perfect crystal, and the semilocal search for the defect's structures."]}}